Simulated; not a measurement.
{"formula": "C18H12N2O4Zn", "space_group": "P-1", "property": "effective masses", "method": {"name": "r²SCAN+rVV10 without spin–orbit coupling or phonons, as the bare bands' conductivity masses, averaged over each edge's carriers at 300 K", "program": "The DFT code and BoltzTraP2 26.3.1"}, "notes": ["A carrier's mass is the harmonic mean over directions.", "The distance to the next band is the least at one k-point, among the states within 0.1 eV of the edge.", "A density-of-states mass gives the effective density of states at 300 K, and can lie under the conductivity mass where a band isn't parabolic.", "Values are capped at 50 mₑ. A heavier mass is only rough, and the interpolation's noise can make it far too light.", "Coordinates of k are in the reciprocal axes of the conventional cell.", "The remaining notes are on the crystal's structure and ground state.", "The gap in r²SCAN+rVV10 is typically 20 to 30% too narrow, by our tests."], "caution": "Some of these results are doubtful; see the notes after them.", "values": {"electron_mass_mₑ": 14, "electron_masses_by_direction_mₑ": {"at 13° from a": 6.1, "at 2° from c": 30, "at 3° from the normal to the ac plane": "over 50"}, "electron_mass_within_layers_mₑ": 16, "electron_density_of_states_mass_mₑ": 8.7, "effective_density_of_conduction_states_at_300_K_per_cm3": 6.4e+20, "conduction_bottom_at": "Γ", "distance_to_the_next_conduction_band_eV": 0.02, "hole_mass_mₑ": 12, "hole_masses_by_direction_mₑ": {"along b": 4.7, "at 13° from the normal to the bc plane": "over 50", "normal to the ab plane": "over 50"}, "hole_mass_within_layers_mₑ": 8.9, "hole_density_of_states_mass_mₑ": 11, "effective_density_of_valence_states_at_300_K_per_cm3": 8.6e+20, "valence_top_at": "Γ", "distance_to_the_next_valence_band_eV": 0.0}, "structure": {"cell": {"a": 8.83, "b": 10.081, "c": 9.8, "alpha": 80.39, "beta": 74.82, "gamma": 71.76}, "sites": [["N", "2i", 0.1442, 0.3633, 0.209], ["N", "2i", 0.2478, 0.6477, 0.4267], ["H", "2i", 0.0224, 0.5538, 0.1223], ["H", "2i", 0.0968, 0.0922, 0.569], ["H", "2i", 0.1785, 0.864, 0.3904], ["H", "2i", 0.2051, 0.2707, 0.8858], ["H", "2i", 0.1878, 0.843, 0.9536], ["H", "2i", 0.2249, 0.0477, 0.0399], ["H", "2i", 0.2377, 0.5594, 0.905], ["H", "2i", 0.2857, 0.1736, 0.2807], ["H", "2i", 0.3378, 0.4326, 0.4453], ["H", "2i", 0.3799, 0.8708, 0.1621], ["H", "2i", 0.4554, 0.5803, 0.779], ["H", "2i", 0.5172, 0.1601, 0.0707], ["Zn", "2i", 0.0605, 0.6381, 0.6134], ["C", "2i", 0.1372, 0.3316, 0.6255], ["C", "2i", 0.1265, 0.0824, 0.6714], ["C", "2i", 0.1074, 0.8372, 0.7073], ["C", "2i", 0.135, 0.4694, 0.1066], ["C", "2i", 0.1521, 0.1955, 0.7171], ["C", "2i", 0.1396, 0.9558, 0.7566], ["C", "2i", 0.188, 0.1817, 0.8502], ["C", "2i", 0.1793, 0.9419, 0.8879], ["C", "2i", 0.2011, 0.0556, 0.9352], ["C", "2i", 0.2576, 0.4723, 0.9859], ["C", "2i", 0.2814, 0.2565, 0.1943], ["C", "2i", 0.2606, 0.7677, 0.348], ["C", "2i", 0.3502, 0.5272, 0.3788], ["C", "2i", 0.3725, 0.7705, 0.2192], ["C", "2i", 0.3984, 0.3589, 0.9669], ["C", "2i", 0.4099, 0.2499, 0.0761], ["C", "2i", 0.465, 0.521, 0.2518], ["C", "2i", 0.4773, 0.6449, 0.1673], ["O", "2i", 0.0085, 0.8644, 0.6268], ["O", "2i", 0.1069, 0.3398, 0.5057], ["O", "2i", 0.1601, 0.4314, 0.6734], ["O", "2i", 0.1794, 0.7126, 0.7461]], "relaxed_in": "r²SCAN+rVV10", "starting_structure": "a measured one from the Crystallography Open Database"}, "ground_state": {"method": "r²SCAN+rVV10", "program": "dft", "energy_above_hull_meV_per_atom": 199, "magnetic_order": "none"}, "notes_on_the_results": {"notes": ["Electrons, whose edge lies at Γ: 6.14 mₑ at 13° from a, 29.9 at 2° from c and 58 at 3° from the normal to the ac plane, with a harmonic mean of 14.0. Within the layers the mass runs from 9.66 mₑ at 11° from [10−1] to 51 at 16° from b, with a harmonic mean of 16.3, or 16.2 with the heavier counted as 50. Their density-of-states mass, with all bands and valleys, is 8.70 mₑ. At the edge's own wavevector, the next band lies 0.14 eV higher. Among the states within 0.1 eV of the edge, that vertical distance falls to about 0.02 eV.", "Holes, whose edge lies at Γ: 4.73 mₑ along b, 51 at 13° from the normal to the bc plane and 97 normal to the ab plane, with a harmonic mean of 12.4. Within the layers the mass runs from 4.73 mₑ along b to 76 at 7° from [10−1], with a harmonic mean of 8.91, or 8.65 with the heavier counted as 50. Their density-of-states mass, with all bands and valleys, is 10.5 mₑ. At the edge's own wavevector, the next band lies 0.14 eV lower. Among the states within 0.1 eV of the edge, that vertical distance falls to zero.", "HSE06 puts the valence top at zone-boundary point k = (0, 0, 0.5), so the holes' masses may differ from these.", "The remaining notes are on the crystal's structure and ground state.", "The crystal's relaxation moved far from the starting structure.", "Its volume ends 6% smaller than in the measured structure from which it began. The calculation leaves out thermal and zero-point expansion."], "on_the_method": {"known_error": "We have no test on bands as narrow as its electrons' and holes', whose masses depend strongly on the functional, and whose real carriers often hop as small polarons."}}, "run_times": {"this_property": ["r²SCAN+rVV10 single point with band energies, 5 runs (74 atoms, 12 k-points): from 24 s (bands at 42 k-points) to 86 s (bands at 320 k-points) on 16 vCPUs (AMD EPYC), summing to 5.4 min.", "BoltzTraP2, band interpolation and Boltzmann transport (74 atoms, 7 bands, 454 irreducible k-points): 5 s on 4 vCPUs (AMD EPYC).", "Together these used 86 vCPU-minutes."]}}